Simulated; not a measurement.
{"formula": "Na3Li(SO4)2·6H2O", "space_group": "R3c", "property": "the elastic constants, and the bulk, shear and Young's moduli", "method": {"name": "small strains, starting from the crystal as relaxed in AM05", "program": "VASP 6.6.1", "run_in": "AM05", "as_run": ["VASP strained the relaxed crystal, in AM05."], "in_general": "The cell is strained slightly along each independent direction, its atoms are relaxed, and the elastic constants are read from the stresses, in the ground state's own method and magnetic order. The moduli are Hill's means for a dense polycrystal at 0 K. They say how a perfect crystal gives at first, and nothing of when it yields or breaks. Our DFT code, VASP or ABINIT gives the forces and stresses, and our own scripts fit the constants to them. Outside our DFT code they also relax the atoms, and they correct VASP's stress for its cutoff."}, "notes": ["VASP strained the relaxed crystal, in AM05."], "values": {"bulk_modulus_in_GPa": 28, "shear_modulus_in_GPa": 15, "Young's_modulus_in_GPa": 38}, "structure": {"cell": {"a": 8.499, "c": 30.57}, "sites": [["Na", "18b", 0.0247, 0.2644, 0], ["Li", "6a", 0, 0, 0.2582], ["H", "18b", -0.0057, 0.3142, 0.8752], ["H", "18b", 0.0375, 0.4341, 0.4564], ["H", "18b", 0.1062, 0.3366, 0.424], ["H", "18b", 0.15, 0.4596, 0.2391], ["S", "6a", 0, 0, 0.1465], ["S", "6a", 0, 0, 0.4001], ["O", "6a", 0, 0, 0.1943], ["O", "6a", 0, 0, 0.4485], ["O", "18b", 0.0698, 0.189, 0.3832], ["O", "18b", 0.1172, 0.4314, 0.2078], ["O", "18b", 0.1472, 0.4287, 0.4479], ["O", "18b", 0.193, 0.4845, 0.2959]], "relaxed_in": "AM05", "starting_structure": "a calculated one from the Open Quantum Materials Database"}, "notes_on_the_results": {"notes": ["Elastic constants in GPa (atoms relaxed under strains of about 1%, x along a and y in the plane of a and b): C₁₁ = 50.1, C₁₂ = 18.8, C₁₃ = 15.5, C₃₃ = 48.8, C₄₄ = 13.1, C₁₄ = −1.2.", "A polycrystal, by Hill's mean: bulk modulus 27.6 GPa, shear modulus 14.9 GPa, Young's modulus 37.8 GPa, Poisson's ratio 0.27."]}, "run_times": {"this_calculation": ["The learned potential PET-OMat, finite-difference Hessian to precondition DFT's relaxation, 5 runs (64 atoms): 22 to 53 s each on 4 vCPUs, summing to 3.7 min.", "VASP, AM05 relaxation in a fixed cell for the elastic constants, 5 runs (64 atoms, 36 k-points): from 5.2 min (2 steps) to 24 min (6 steps) on 32 vCPUs, summing to 78 min.", "Together these used 42 vCPU-hours."]}}